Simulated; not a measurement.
{"formula": "AcCuIO6", "space_group": "C2", "property": "refractive index and optical absorption", "method": {"name": "r²SCAN by independent particles, moved to HSE06's gap, without excitons, local fields, phonons or spin–orbit coupling", "program": "dft", "known_error": "We have no test on magnets, and in our tests on 54 other crystals with direct gaps over 1.2 eV, it missed the refractive index measured below the gap by 3% on average."}, "notes": ["The onsets share the error of HSE06's gap. In our tests on nine magnetic oxides of copper, HSE06's gap was always wider than the measured one, by 1.4 eV on average.", "Coordinates of k are in the reciprocal axes of the conventional cell.", "The remaining notes are on the crystal's structure and ground state.", "r²SCAN can choose the wrong magnetic order, or give one to a crystal that really has none."], "caution": "Some of these results are doubtful; see the notes after them.", "structure": {"cell": {"a": 5.191, "b": 9.274, "c": 5.312, "beta": 91.21}, "sites": [["Cu", "2a", 0, 0, 0], ["Ac", "2b", 0, 0.6649, 0.5], ["I", "2a", 0, 0.3379, 0], ["O", "4c", 0.1374, 0.1924, 0.8006], ["O", "4c", 0.1788, 0.4808, 0.8109], ["O", "4c", 0.2163, 0.8546, 0.7771]], "relaxed_in": "r²SCAN", "starting_structure": "a calculated one from the Alexandria database"}, "values": {"refractive_index_at_long_wavelengths": 1.85, "electronic_permittivity": 3.43, "refractive_index_at_589_nm": 1.88, "refractive_index_at_589_nm_by_polarisation": {"at 6° from c": 1.84, "along b": 1.87, "nearly perpendicular to the bc plane": 1.93}, "birefringence_at_long_wavelengths": 0.079, "birefringence_at_589_nm": 0.095, "abbe_number": 35, "onset_of_direct_absorption_at_1_per_μm_eV": 3.5, "onset_above_band_gap_eV": 0.0, "onset_of_direct_absorption_at_10_per_μm_eV": 3.54, "direct_absorption_at_589_nm_per_μm": 0, "efficiency_of_an_ideal_solar_cell_0.5_μm_thick_by_direct_absorption_percent": 1.1}, "ground_state": {"method": "r²SCAN", "program": "dft", "energy_above_hull_meV_per_atom": 0, "magnetic_order": "ferromagnetic", "kind_of_order_is_decided_in_this_method": false}, "notes_on_the_results": {"notes": ["Every transition is moved up by 2.47 eV, which makes the least direct gap 3.50 eV, as in HSE06. That is also its band gap.", "The transition across r²SCAN's least direct gap, at a point near k = (0.35, 0, −0.45), is weak: its Kane energy 2|p|²/m is 0.02 eV, as a mean over polarisations. No transition at that point up to 3.0 eV higher has a mean Kane energy of 1 eV. But absorption is strong just above that gap, so the transition across the least direct gap doesn't describe the edge.", "Some polarisation reaches 1 per μm at 3.50 eV, and at 3.61 eV all of them do, a spread of 0.10 eV. The first polarisation lies at 4° from a and the last nearly perpendicular to the ab plane, 87° apart.", "Up to 11 eV, the mean ε₂, smoothed by 0.1 eV, has peaks of 0.35 at 4.7 eV, 1.6 at 5.7 eV and 2.3 at 7.8 eV.", "The shift exceeds the gap that it corrects, so the strength of the absorption near the edge is uncertain. Where that absorption is strong, the index is uncertain too, even at long wavelengths. In a magnet one shift for all transitions is crude, and those within an ion's own shell, which colour many such crystals, are missing. If p, d or f levels of I form a band edge, spin–orbit coupling mixes them, which can brighten a weak or forbidden transition, though not one that parity forbids, and can shrink the spread between polarisations.", "The remaining notes are on the crystal's structure and ground state.", "The crystal's relaxation began in space group P312 with 9 atoms in the primitive cell, and didn't keep that symmetry.", "The magnetic order is undecided, since the lowest states are too close to rank with confidence.", "Without a U, the gap in r²SCAN of a compound with moments on an open d shell can be several times too narrow."]}, "run_times": {"this_property": ["HSE06 single point with band energies (9 atoms, 4×4×4 k-mesh, bands at 4 k-points, spin-polarised): 42 s on 16 vCPUs (AMD EPYC).", "r²SCAN single point with independent-particle optics, 2 runs (9 atoms, 300 k-points, spin-polarised): 40 s (1 k-point for the optics, 25 empty bands) and 2.8 min (40 empty bands, k·p interpolation between the k-points) on 16 vCPUs.", "Together these used 66 vCPU-minutes."]}}